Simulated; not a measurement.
{"formula": "Sr5Ge2N6", "space_group": "C2/c", "property": "electric field gradients and quadrupole couplings", "method": {"name": "r²SCAN", "program": "dft", "known_error": "In our tests on 74 crystals, 83 quadrupole couplings of various elements lay typically 10% from the measured ones, and within 25% four times in five, though small ones can be far off."}, "notes": ["The gradients are for atoms at rest. Vzz is the tensor's principal value of largest size. A coupling is the size of eQVzz/h, for the isotope's tabulated quadrupole moment Q (Stone, IAEA, INDC(NDS)-0833, 2021). A site's number counts its element's sites in the structure's order.", "The remaining notes are on the crystal's structure and ground state.", "The gap in r²SCAN is typically 20 to 30% too narrow, by our tests."], "structure": {"cell": {"a": 10.381, "b": 6.556, "c": 13.561, "beta": 100.17}, "sites": [["Sr", "4e", 0, 0.1215, 0.25], ["Sr", "8f", 0.0581, 0.2344, 0.9968], ["Sr", "8f", 0.1553, 0.4122, 0.7155], ["Ge", "8f", 0.223, 0.3746, 0.4239], ["N", "8f", 0.0564, 0.4613, 0.373], ["N", "8f", 0.1484, 0.0435, 0.6483], ["N", "8f", 0.2169, 0.0744, 0.4364]], "relaxed_in": "r²SCAN", "starting_structure": "a calculated one from the Materials Project"}, "values": {"sites": {"Sr1": {"Vzz_1e21_V_per_m2": -9.62, "asymmetry": 0.76, "isotope": "87Sr", "quadrupole_coupling_size_MHz": 70.9, "highest_NQR_line_MHz": 11.3}, "Sr2": {"Vzz_1e21_V_per_m2": 9.77, "asymmetry": 0.41, "isotope": "87Sr", "quadrupole_coupling_size_MHz": 72.0, "highest_NQR_line_MHz": 11.8}, "Sr3": {"Vzz_1e21_V_per_m2": 11.3, "asymmetry": 0.53, "isotope": "87Sr", "quadrupole_coupling_size_MHz": 83.1, "highest_NQR_line_MHz": 13.5}, "Ge": {"Vzz_1e21_V_per_m2": 8.11, "asymmetry": 0.8, "isotope": "73Ge", "quadrupole_coupling_size_MHz": 38.4, "highest_NQR_line_MHz": 6.06}, "N1": {"Vzz_1e21_V_per_m2": 3.49, "asymmetry": 0.39, "Vzz_axis": "towards a neighbouring Ge", "isotope": "14N", "quadrupole_coupling_size_MHz": 1.72, "highest_NQR_line_MHz": 1.46}, "N2": {"Vzz_1e21_V_per_m2": 3.24, "asymmetry": 0.32, "Vzz_axis": "towards a neighbouring Ge", "isotope": "14N", "quadrupole_coupling_size_MHz": 1.6, "highest_NQR_line_MHz": 1.33}, "N3": {"Vzz_1e21_V_per_m2": -4.22, "asymmetry": 0.45, "Vzz_axis": "at 85° to its shortest bond (to Ge)", "isotope": "14N", "quadrupole_coupling_size_MHz": 2.09, "highest_NQR_line_MHz": 1.8}}}, "ground_state": {"method": "r²SCAN", "program": "dft", "energy_above_hull_meV_per_atom": 0, "magnetic_order": "none"}, "notes_on_the_results": {"notes": ["By Löwdin's projections, N1's p orbital along the axis of Vzz holds 1.32 electrons, and the two across it 1.49 each on average; N2's p orbital along the axis of Vzz holds 1.32 electrons, and the two across it 1.48 each on average; N3's p orbital along the axis of Vzz holds 1.56 electrons, and the two across it 1.37 each on average. These counts move charge from anions to cations, so they compare only between sites with like neighbours, and to about 0.03 electron. In our tests an imbalance of under 0.2 electron followed the gradient poorly."]}, "run_times": {"this_property": ["r²SCAN single point with electric field gradients (26 atoms, 100 k-points): 14 s on 16 vCPUs (AMD EPYC).", "r²SCAN single point (26 atoms, 100 k-points): 19 s on 16 vCPUs (AMD EPYC).", "Together these used 8.8 vCPU-minutes."]}}